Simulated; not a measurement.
{"material": "amorphous SiO₂/largely crystalline HfO₂ with an oxide layer of 75% Tb and 25% Mg", "family": "dipole layers between amorphous silica and largely crystalline hafnia", "design": {"dopant": "Tb", "codopant": "Mg", "share": 25}, "added_cations_1e14_per_cm2": {"Mg": 1.81, "Tb": 5.44}, "method": "Learned potentials made this structure. NEP89 quenched the two films, and PET-MAD relaxed them, and then, with every mass set to 25 u, melted the middle of the stack at 5000 K, held it at 3200 K for 4.5 ps, cooled it to 1400 K in 9 ps and then to 100 K, and relaxed it. r²SCAN in our DFT code at 500 eV (PAW, Γ point, dipole correction) then relaxed it for up to 12 steps, towards 0.12 eV/Å. Atoms tagged 0 stayed where the potentials put them, and those tagged 2 moved as one body. The undoped stacks' and crystalline oxides' values were calculated beforehand in our DFT code, with the same PAW files. A threshold shift is the vacuum step of a blank, which is the same stack with a layer of HfO₂, less this stack's. The learned potential is poor for open 4f shells, so it melted Y in place of Tb, and only the DFT relaxation tells the two apart. There Tb is trivalent, with its 4f electrons held in the core, so their levels are left out of the gap.", "check_against_measurements": "This method missed its check: for six elements, differences between mean shifts were 0.32 V off, where 0.25 was allowed and predicting no change gives 0.44. That supports a large change's direction, and not its size. The other quantities are unchecked. No measured shift was compared for Tb.", "limits": "There is no silicon channel, gate metal or fixed charge, and the layer was put at the interface by hand. The potentials have no explicit long-range electrostatics. PET-MAD's energies favour large dipoles more than r²SCAN's do, so it probably exaggerates differences between layers. The slab's free faces can set its gap. The melt's height is fixed by an assumed volume for each oxide, which the added thickness mostly repeats.", "note": "This is one small glass. Its step scatters from glass to glass by 0.6 to 1.2 V, depending on the layer, so only the mean of many is a prediction. A state's shares are as our DFT code divides it among the atoms, and another division would give other shares.", "caution": "Some of these results are doubtful; see the notes after them.", "zero_of_the_shifts": "The blank only adds HfO₂ to HfO₂, which should shift nothing, yet its vacuum step lies 0.26 ± 0.05 V from that of the stack with no layer, for an unknown cause. So the zero of these shifts is unsure by about that much, and those from the blank were mostly more negative than the measured ones.", "threshold_shift_of_all_cells_V": {"mean": -0.389, "standard_error": 0.071, "cells": 128, "mean_from_the_stack_with_no_layer": -0.124}, "r2SCAN": {"vacuum_step_hafnia_less_silica_eV": -1.83, "slab_gap_eV": 3.945, "highest_filled_state_shares": {"O": 0.96, "Si": 0.03, "Hf": 0.0, "Mg": 0.0, "Tb": 0.01}, "lowest_empty_state_shares": {"O": 0.4, "Si": 0.0, "Hf": 0.6, "Mg": 0.0, "Tb": 0.0}, "threshold_shift_V": 0.14, "largest_force_left_eV_per_angstrom": 0.118, "dopants": {"Mg": {"effective_coordination_number": 4.09, "oxygen_bond_angstrom": 2.075, "share_of_its_oxygens_on_Si": 0.56, "share_of_its_oxygens_on_Hf": 0.56}, "Tb": {"effective_coordination_number": 5.74, "oxygen_bond_angstrom": 2.296, "share_of_its_oxygens_on_Si": 0.46, "share_of_its_oxygens_on_Hf": 0.54}}, "Si_O_Si_bridges": 42, "oxygens_on_one_Si": 12, "O_O_bonds": 0}, "structure_from_the_learned_potentials": {"cell_angstrom": [10.5, 10.5, 29.0], "elements": "O O O O O O O O O Si O O Si Si O Si Si Si O O O O O O O Si O O O O O Si O O O O O O O O O O Si Si Si O Si O O O Si O O O Si Si O O Si Si Si O Si O Si Si O O Si O Si Si O Hf O O O O O O O Hf Hf O O O Hf Hf O Hf O O O Hf Hf O Hf O O O Hf O O O O O O Hf O O O O Hf O O Hf O Hf Hf O O O O Hf O Hf O O O O O Hf O Hf Hf O Hf Hf O Hf O Hf O O O Mg O O O O O Tb O Tb O Tb O O Mg O Tb Tb Tb", "tags": "1001000100101011101011011101100011011110001100100000001011101111101100002221211212211121211222111111121212112122211111221221121112222212212221221111111111111111111", "positions_angstrom": [[1.916, 10.196, 10.162], [7.977, 2.748, 6.864], [0.426, 9.484, 7.446], [4.976, 9.393, 14.844], [2.584, 2.646, 5.736], [4.185, 0.449, 6.198], [9.515, 9.741, 5.26], [1.588, 5.744, 9.835], [2.039, 4.202, 7.763], [7.746, 1.691, 8.06], [0.035, 10.157, 12.346], [6.371, 1.012, 7.603], [1.979, 1.23, 9.462], [0.568, 9.525, 5.82], [4.717, 6.951, 13.445], [5.461, 5.733, 9.518], [1.325, 6.264, 11.337], [9.56, 9.828, 8.234], [6.747, 9.965, 10.06], [1.297, 8.131, 5.323], [8.53, 5.93, 10.222], [3.476, 1.461, 10.174], [8.597, 4.931, 5.623], [8.055, 6.079, 12.826], [7.538, 2.02, 9.64], [2.276, 1.105, 13.604], [0.085, 3.268, 6.235], [6.788, 8.468, 13.289], [5.892, 7.327, 9.575], [8.351, 9.051, 7.479], [9.152, 0.88, 8.064], [5.559, 10.349, 6.856], [3.198, 0.247, 12.537], [0.042, 5.426, 11.912], [2.138, 6.81, 7.498], [0.95, 7.836, 11.332], [9.809, 9.466, 9.78], [5.828, 1.594, 11.643], [1.083, 2.016, 13.098], [9.245, 4.48, 8.206], [2.243, 1.184, 7.889], [7.773, 6.522, 7.574], [8.923, 5.273, 11.681], [5.627, 7.942, 14.408], [9.147, 3.828, 6.698], [1.614, 5.299, 5.44], [3.331, 0.003, 10.948], [8.038, 7.598, 5.237], [1.598, 0.23, 5.487], [6.657, 4.666, 8.833], [1.607, 3.85, 6.244], [4.051, 5.562, 8.756], [10.165, 6.702, 6.603], [6.602, 9.758, 5.716], [7.006, 0.933, 10.75], [1.216, 6.734, 6.163], [0.732, 2.082, 9.93], [4.681, 4.301, 13.155], [5.571, 8.935, 9.597], [2.69, 1.112, 6.32], [4.3, 5.717, 12.472], [2.729, 5.941, 12.118], [8.249, 7.685, 13.114], [4.383, 9.293, 10.665], [10.265, 8.98, 11.28], [8.066, 5.465, 8.754], [5.257, 5.397, 11.113], [8.906, 8.223, 11.762], [8.619, 6.443, 6.201], [5.19, 9.317, 8.088], [2.451, 5.576, 8.511], [8.099, 9.102, 5.867], [5.511, 3.92, 21.946], [4.041, 7.42, 23.333], [2.745, 2.173, 23.708], [1.87, 5.636, 20.068], [5.188, 9.17, 23.759], [4.314, 7.22, 18.334], [10.005, 0.768, 18.86], [8.04, 3.921, 21.756], [6.653, 2.723, 14.159], [6.627, 5.67, 22.237], [1.377, 2.173, 22.233], [7.015, 4.002, 17.844], [6.865, 5.686, 20.009], [1.834, 0.035, 14.77], [1.378, 9.172, 22.231], [4.892, 3.308, 14.924], [10.439, 2.17, 23.76], [3.006, 0.49, 19.582], [6.846, 9.211, 20.094], [2.746, 9.174, 23.706], [2.744, 5.676, 23.707], [4.041, 0.42, 23.336], [8.116, 4.044, 19.621], [9.706, 3.573, 18.517], [0.279, 5.551, 18.569], [1.548, 2.087, 20.041], [2.984, 2.132, 17.884], [4.564, 4.474, 18.844], [5.48, 8.907, 18.672], [2.791, 7.422, 21.749], [9.738, 9.161, 16.67], [5.186, 5.669, 23.758], [1.794, 0.046, 17.788], [7.995, 5.673, 23.712], [7.223, 2.216, 20.065], [2.904, 3.672, 19.543], [0.261, 3.922, 21.947], [4.194, 2.055, 20.105], [0.262, 7.422, 21.946], [10.439, 9.172, 23.759], [9.292, 7.421, 23.339], [4.873, 4.84, 16.126], [9.293, 8.962, 19.62], [5.681, 5.671, 17.684], [6.897, 7.52, 18.045], [0.291, 9.278, 18.284], [4.04, 3.919, 23.337], [8.041, 0.421, 21.754], [9.227, 6.584, 17.776], [7.997, 2.173, 23.713], [8.042, 7.42, 21.754], [0.719, 2.149, 17.882], [9.492, 5.654, 20.117], [6.628, 2.172, 22.238], [1.588, 9.228, 20.093], [7.272, 0.67, 17.943], [4.061, 9.121, 20.046], [2.791, 0.422, 21.75], [5.513, 0.422, 21.946], [9.294, 0.42, 23.337], [0.262, 0.421, 21.942], [1.376, 5.673, 22.233], [2.749, 7.541, 19.659], [5.188, 2.17, 23.763], [6.629, 9.171, 22.236], [8.248, 0.333, 19.623], [5.515, 7.42, 21.945], [9.291, 3.921, 23.34], [7.996, 9.174, 23.711], [8.243, 7.238, 19.579], [2.788, 3.922, 21.752], [10.438, 5.672, 23.761], [4.574, 0.058, 18.089], [8.334, 7.688, 16.297], [8.465, 3.729, 11.804], [8.108, 0.706, 11.907], [1.281, 7.411, 18.244], [1.562, 4.122, 17.98], [3.411, 1.971, 14.469], [6.423, 0.38, 13.559], [6.4, 7.19, 15.605], [10.014, 1.878, 11.654], [9.107, 7.995, 14.431], [7.971, 1.95, 16.196], [8.095, 0.386, 14.82], [10.174, 1.786, 16.244], [6.456, 3.45, 12.263], [5.417, 1.827, 16.223], [5.512, 2.251, 18.388], [3.533, 0.451, 16.193], [10.123, 10.093, 14.72]]}, "structure_after_r2SCAN": {"cell_angstrom": [10.5, 10.5, 29.0], "elements": "O O O O O O O O O Si O O Si Si O Si Si Si O O O O O O O Si O O O O O Si O O O O O O O O O O Si Si Si O Si O O O Si O O O Si Si O O Si Si Si O Si O Si Si O O Si O Si Si O Hf O O O O O O O Hf Hf O O O Hf Hf O Hf O O O Hf Hf O Hf O O O Hf O O O O O O Hf O O O O Hf O O Hf O Hf Hf O O O O Hf O Hf O O O O O Hf O Hf Hf O Hf Hf O Hf O Hf O O O Mg O O O O O Tb O Tb O Tb O O Mg O Tb Tb Tb", "tags": "1001000100101011101011011101100011011110001100100000001011101111101100002221211212211121211222111111121212112122211111221221121112222212212221221111111111111111111", "positions_angstrom": [[1.937, 10.14, 10.129], [7.977, 2.748, 6.864], [0.426, 9.484, 7.446], [5.008, 9.257, 14.69], [2.584, 2.646, 5.736], [4.185, 0.449, 6.198], [9.515, 9.741, 5.26], [1.62, 5.68, 9.859], [2.039, 4.202, 7.763], [7.746, 1.691, 8.06], [0.083, 10.04, 12.359], [6.371, 1.012, 7.603], [2.02, 1.188, 9.465], [0.568, 9.525, 5.82], [4.796, 6.798, 13.452], [5.457, 5.697, 9.528], [1.374, 6.187, 11.362], [9.56, 9.828, 8.234], [6.773, 9.911, 10.048], [1.297, 8.131, 5.323], [8.571, 5.864, 10.223], [3.524, 1.379, 10.164], [8.597, 4.931, 5.623], [8.049, 5.95, 12.773], [7.523, 1.996, 9.64], [2.34, 0.94, 13.634], [0.085, 3.268, 6.235], [6.85, 8.357, 13.166], [5.914, 7.284, 9.578], [8.351, 9.051, 7.479], [9.152, 0.88, 8.064], [5.559, 10.349, 6.856], [3.214, 0.13, 12.506], [0.076, 5.364, 11.933], [2.138, 6.81, 7.498], [1.021, 7.766, 11.321], [9.839, 9.443, 9.775], [5.872, 1.505, 11.66], [1.159, 1.9, 13.196], [9.245, 4.48, 8.206], [2.243, 1.184, 7.889], [7.773, 6.522, 7.574], [8.97, 5.17, 11.655], [5.729, 7.836, 14.319], [9.147, 3.828, 6.698], [1.614, 5.299, 5.44], [3.354, -0.082, 10.921], [8.038, 7.598, 5.237], [1.598, 0.23, 5.487], [6.657, 4.666, 8.833], [1.607, 3.85, 6.244], [4.051, 5.562, 8.756], [10.165, 6.702, 6.603], [6.602, 9.758, 5.716], [7.044, 0.874, 10.737], [1.216, 6.734, 6.163], [0.798, 2.047, 9.983], [4.744, 4.164, 13.222], [5.596, 8.889, 9.58], [2.69, 1.112, 6.32], [4.335, 5.565, 12.502], [2.751, 5.822, 12.18], [8.292, 7.55, 13.028], [4.399, 9.208, 10.643], [10.319, 8.9, 11.251], [8.066, 5.465, 8.754], [5.242, 5.32, 11.115], [8.975, 8.1, 11.698], [8.619, 6.443, 6.201], [5.19, 9.317, 8.088], [2.451, 5.576, 8.511], [8.099, 9.102, 5.867], [5.612, 3.173, 21.942], [4.142, 6.674, 23.329], [2.846, 1.427, 23.704], [1.94, 4.916, 20.06], [5.289, 8.423, 23.755], [4.407, 6.465, 18.434], [10.103, 0.064, 18.888], [8.142, 3.175, 21.752], [6.765, 2.531, 14.154], [6.728, 4.923, 22.233], [1.478, 1.427, 22.229], [7.143, 3.269, 17.91], [6.973, 4.941, 20.008], [1.919, -0.197, 14.739], [1.479, 8.425, 22.227], [5.025, 3.027, 14.936], [10.54, 1.423, 23.756], [3.11, -0.239, 19.566], [6.923, 8.49, 20.047], [2.847, 8.428, 23.702], [2.846, 4.93, 23.703], [4.142, -0.326, 23.332], [8.255, 3.299, 19.647], [9.784, 2.849, 18.474], [0.377, 4.876, 18.52], [1.632, 1.361, 20.05], [3.112, 1.473, 17.924], [4.673, 3.692, 18.967], [5.55, 8.189, 18.616], [2.892, 6.675, 21.745], [9.884, 8.607, 16.64], [5.287, 4.923, 23.754], [1.886, -0.608, 17.781], [8.096, 4.926, 23.708], [7.329, 1.478, 20.088], [2.97, 2.941, 19.568], [0.362, 3.176, 21.943], [4.273, 1.299, 20.139], [0.363, 6.676, 21.942], [10.54, 8.425, 23.755], [9.393, 6.675, 23.335], [5.14, 4.469, 16.226], [9.385, 8.25, 19.586], [5.817, 4.945, 17.965], [6.959, 6.752, 18.066], [0.397, 8.597, 18.268], [4.141, 3.173, 23.333], [8.142, -0.325, 21.75], [9.342, 5.967, 17.725], [8.098, 1.427, 23.709], [8.143, 6.674, 21.75], [0.832, 1.438, 17.906], [9.595, 4.948, 20.066], [6.729, 1.426, 22.234], [1.68, 8.508, 20.091], [7.414, 0.054, 17.912], [4.155, 8.426, 20.004], [2.892, -0.324, 21.746], [5.614, -0.324, 21.942], [9.395, -0.326, 23.333], [0.363, -0.325, 21.938], [1.477, 4.927, 22.229], [2.827, 6.825, 19.668], [5.289, 1.424, 23.759], [6.73, 8.425, 22.232], [8.33, -0.384, 19.597], [5.616, 6.674, 21.941], [9.392, 3.174, 23.336], [8.098, 8.428, 23.707], [8.353, 6.541, 19.548], [2.889, 3.176, 21.748], [10.539, 4.926, 23.757], [4.689, -0.635, 18.02], [8.45, 7.249, 16.189], [8.538, 3.625, 11.798], [8.166, 0.628, 11.869], [1.393, 6.716, 18.228], [1.649, 3.42, 17.976], [3.512, 1.734, 14.506], [6.5, 0.246, 13.536], [6.546, 7.23, 15.544], [10.097, 1.776, 11.72], [9.182, 7.753, 14.338], [8.103, 1.562, 16.315], [8.202, 0.139, 14.775], [10.297, 1.165, 16.265], [6.557, 3.326, 12.294], [5.543, 1.433, 16.175], [5.608, 1.528, 18.412], [3.678, 0.022, 16.106], [10.212, 9.787, 14.73]]}, "notes_on_the_results": {"known_limit": "Where our DFT code holds a lanthanide's 4f shell in the core, it uses pslibrary's PAW files with an added f projector. That projector was set by agreement with VASP, so a repeat in VASP isn't wholly independent. "}, "run_times": ["melt and quench of 2 cells with the learned potential PET-MAD, 64 runs (163 atoms): 2,876 to 5,284 s each on 4 vCPUs (AMD EPYC, Intel Xeon).", "r²SCAN relaxation in our DFT code, 128 runs (163 atoms): 132 to 1,214 s each on 16 vCPUs (AMD EPYC, Intel Xeon).", "HSE06 single point in our DFT code, 4 runs (163 atoms): 536 to 1,090 s each on 16 vCPUs (AMD EPYC, Intel Xeon)."]}